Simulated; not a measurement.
{"formula": "Cu2Au8Ge", "space_group": "Immm", "property": "relaxed structure and formation energy", "method": {"name": "r²SCAN", "program": "dft", "known_error": "On alloys and other crystals with few anions or none in our tests, it missed measured formation enthalpies by 0.05 eV per atom and volumes by 1.5% on average. Its competing phases and elements may have used any of our builds. Put on one zero, their energies agreed within 0.13 meV per atom in nine of ten, but about one magnetic run in fifty ended in another state."}, "notes": ["A learned potential took the relaxation's first steps, and DFT finished it. No distortion of lower symmetry was looked for, except any that an order of spins or orbitals brings, so the crystal may be unstable against one.", "The values with spin–orbit coupling rest on a further run, with no atom moved. All the others leave it out.", "The hull is built from a list of measured and predicted phases of these elements, in the same method. Most of those were relaxed by a learned potential and then loosely by DFT, which in a few left the potential's cell as it was.", "In our tests the cohesive energies of 22 transition metals missed by 0.4 eV per atom on average, and a compound carries its elements' errors in proportion.", "The states at the Fermi level are averaged over about 0.1 eV.", "A label such as Au1 counts that element's sites, in the structure's order.", "The formation energy is relative to fcc Cu, fcc Au and diamond Ge.", "Our list of phases has no other structure of this formula, so none was compared."], "values": {"formation_energy_eV_per_atom": 0.058, "energy_above_hull_meV_per_atom": 83, "cohesive_energy_eV_per_atom": 3.49, "band_gap_eV": 0.0, "states_at_fermi_level_per_eV_per_atom": 0.32, "unenhanced_sommerfeld_coefficient_mJ_per_K2_per_mol_of_atoms": 0.76, "density_g_per_cm3": 15.89, "volume_Å3_per_atom": 16.87, "magnetic_order": "none", "formation_energy_with_spin_orbit_eV_per_atom": 0.056, "band_gap_with_spin_orbit_eV": 0.0, "states_at_fermi_level_with_spin_orbit_per_eV_per_atom": 0.33, "dimensions_of_bonding": 3, "is_polar": false, "nearest_neighbours_Å": {"Cu–Au": 2.67, "Au–Ge": 2.69}, "neighbours": {"Cu": "10 Au at 2.67 to 2.85 Å", "Au1": "2 Cu at 2.67 Å, 7 Au (1 at 2.73, 4 at 2.84 and 2 at 2.93 Å) and 2 Ge at 3.16 Å", "Au2": "2 Ge at 2.69 Å, 2 Cu at 2.85 Å and 8 Au (2 at 2.85, 2 at 2.93 and 4 at 2.96 Å) [cuboctahedron]", "Au3": "3 Cu (2 at 2.68 and 1 at 2.72 Å), 1 Ge at 2.84 Å and 8 Au at 2.84 to 3.30 Å", "Ge": "12 Au (4 at 2.69, 4 at 2.84 and 4 at 3.16 Å) [cuboctahedron]"}, "shortest_distances_of_other_pairs_Å": {"Cu–Ge": 3.65}, "lowest_mixture_of_other_formulas": [{"formula": "CuAu2", "space_group": "I4/mmm", "share_of_atoms": 0.545, "formation_energy_eV_per_atom": -0.046, "structure_is_from": "Alexandria"}, {"formula": "Au", "share_of_atoms": 0.364}, {"formula": "Ge", "share_of_atoms": 0.091}], "energy_above_that_mixture_meV_per_atom": 83}, "structure": {"cell": {"a": 4.164, "b": 7.497, "c": 11.888}, "sites": [["Cu", "4i", 0, 0, 0.1929], ["Au", "4g", 0, 0.1823, 0], ["Au", "4j", 0.5, 0, 0.3562], ["Au", "8l", 0, 0.2801, 0.339], ["Ge", "2c", 0.5, 0.5, 0]], "relaxed_in": "r²SCAN", "before_relaxation": {"source": "a calculated one from the Alexandria database", "space_group": "Immm", "cell": {"a": 4.232, "b": 7.578, "c": 12.02}, "sites": [["Cu", "4i", 0, 0, 0.1937], ["Au", "4g", 0, 0.1828, 0], ["Au", "4j", 0.5, 0, 0.3577], ["Au", "8l", 0, 0.2821, 0.3382], ["Ge", "2c", 0.5, 0.5, 0]]}}, "notes_on_the_results": {"notes": ["No lower state came from starting with parallel spins."]}, "run_times": {"relaxation_and_ground_state": ["The learned potential PET-MAD, first guess at the structure, which DFT may not use (11 atoms): 10 s on 4 vCPUs (AMD EPYC).", "r²SCAN single point, 4 runs (11 atoms): from 13 s (189 k-points, light settings) to 25 s (189 k-points, spin-polarised, light settings) on 4 vCPUs (Intel Xeon), summing to 79 s.", "r²SCAN single point (11 atoms, 540 k-points): 20 s on 16 vCPUs (Intel Xeon).", "r²SCAN relaxation, 2 runs (11 atoms): 22 s (288 k-points, 7 steps) and 28 s (540 k-points, 5 steps) on 16 vCPUs (Intel Xeon).", "r²SCAN single point with band energies (11 atoms, 288 k-points, bands at 192 k-points): 16 s on 16 vCPUs (Intel Xeon).", "r²SCAN single point with density of states (11 atoms, 128 k-points, 1,024-point k-mesh for the density of states): 13 s on 16 vCPUs (Intel Xeon).", "r²SCAN+SOC single point with density of states (11 atoms, 128 k-points, 1,024-point k-mesh for the density of states): 58 s on 16 vCPUs (Intel Xeon).", "Together these used 48 vCPU-minutes."]}}